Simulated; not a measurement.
{"formula": "PaI4", "space_group": "C2/c", "property": "magnetic ordering temperature, exchange couplings and magnons", "method": {"name": "r²SCAN+rVV10 fit to collinear orders' energies, with a classical Monte Carlo", "program": "The DFT code and UppASD 6.0.2", "known_error": "Our tests had too few crystals with such spins to give its error."}, "notes": ["These values belong to the calculated collinear order, which may well not be the real one, and another order would have others.", "The couplings are from the energies of collinear orders, with the relaxed crystal held. 16 runs were made, in cells of up to 20 atoms. The k-meshes have 24 to 48 points.", "The Curie–Weiss temperature is much rougher than an ordering temperature, and can have the wrong sign where couplings compete.", "With the same couplings, quantum spins S would have mean-field and Curie–Weiss temperatures (S + 1)/S times as large as these classical ones.", "The remaining notes are on the crystal's structure and ground state.", "Few compounds of Pa have been made, so a missing competing phase is likelier than usual.", "A partly filled 5f shell has several states in r²SCAN, and a calculation can end in one that is up to 0.1 eV per atom above the lowest, with another gap and another ranking of the magnetic orders.", "r²SCAN puts the filled 5f levels of protactinium too high and the empty ones too low, so the real gap may be much wider than r²SCAN's, as it was by 1.5 to 2 eV in our tests of three dioxides.", "With spin–orbit coupling a gap in r²SCAN+rVV10 is usually too narrow, so it needn't be nearer the real one than the gap without.", "r²SCAN+rVV10 can choose the wrong magnetic order, or give one to a crystal that really has none."], "caution": "Some of these results are doubtful; see the notes after them.", "structure": {"cell": {"a": 14.032, "b": 8.509, "c": 7.542, "beta": 90.16}, "sites": [["Pa", "4e", 0, 0.1552, 0.25], ["I", "8f", 0.1229, 0.1205, 0.9139], ["I", "8f", 0.1321, 0.3798, 0.4041]], "relaxed_in": "r²SCAN+rVV10", "starting_structure": "a guess, made by putting other elements into another crystal's structure, and relaxing or resizing it with learned potentials"}, "values": {"neel_temperature_K": null}, "ground_state": {"method": "r²SCAN+rVV10", "program": "dft", "energy_above_hull_meV_per_atom": 14, "magnetic_order": "antiferromagnetic"}, "notes_on_the_results": {"notes": ["Because of the f moments of Pa, none of the figures below is given as a value.", "They are fitted to E = −Σ J e·e over pairs of unit vectors, so a positive J favours parallel spins. There are 7 couplings, out to 8.5 Å, which take in those of longer bonds. Of the couplings, 5 are too small to tell from none, and taken as none. The fit misses the energies by 1.6 meV per spin, where those energies span 130 meV per spin. So large a misfit could hide weak couplings that matter, so the results are rough. The spins are Pa 1.0 μB, by the orders' net moments. Spin–orbit coupling is left out, and the functional describes the f moments of Pa badly, so what follows may be far from the truth.", "The chief couplings in meV, each with the first atom's number of such neighbours and how their spins lie: Pa–Pa −62.6 (2 at 4.60 Å, opposed), −30.9 (2 at 7.54 Å, parallel).", "All of one atom's couplings add up to: Pa +63.3 meV. In such a sum each counts as positive where it favours this order. In the model, parallel spins lie 125 meV per spin above this order, with the structure held.", "Cooled in UppASD, the model ends in a spiral or canted state, 15 meV per spin below this order. That gain is 32.3% of the cooled state's energy. In that state the Pa–Pa pairs at 4.60 Å that are opposed in this order have a mean cosine of −0.50, and the Pa–Pa pairs at 7.54 Å that are parallel in this order have a mean cosine of −0.50.", "In a classical Monte Carlo (UppASD) the cooled state orders at 9.6 K, against 362 K in mean field. That state isn't the collinear order that was calculated. Its couplings of over a twentieth of the strongest join the spins only into chains. The Monte Carlo's figure then rests on what little holds the order together, and on the shape of the sample that was simulated, so it isn't given as a value. Whether and where the real crystal orders would also depend on quantum fluctuations and on the anisotropy, which is left out. The Curie–Weiss temperature is −724 K for these classical spins.", "The remaining notes are on the crystal's structure and ground state.", "The crystal lies 14 meV per atom above another structure of this formula, one built by analogy with a form of ThI₄, in space group P2_1/c.", "The ground state's moments on protactinium are the spins alone, without the orbital moments that spin–orbit coupling brings. The real moments on protactinium, and their order, may be quite different, or they may vanish."]}, "run_times": {"this_property": ["r²SCAN+rVV10 single point, 16 runs (spin-polarised): from 16 s to 90 s (both of those: 20 atoms, 24 k-points) on 16 vCPUs, summing to 9.2 min.", "UppASD, classical Heisenberg Monte Carlo temperature scan with the model's ground state (2 spins and 4 couplings per cell, supercells of some thousands of spins): 49 s on 16 vCPUs (AMD EPYC).", "Together these used 2.7 vCPU-hours."]}}